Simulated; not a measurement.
{"formula": "Ag2GaBSe4", "space_group": "I-4", "property": "point defect", "of": {"defect": "B vacancy"}, "method": {"name": "r²SCAN supercell at one k-point, searched from several starting structures in PBEsol, corrected for its size, and set against HSE06's band edges", "program": "VASP 6.6.1, with our DFT code for the band edges and the permittivity, and pydefect 0.10.1 for the correction", "known_error": "This sort of defect wasn't checked systematically, but donors' levels deeper than 0.1 eV were 0.4 eV from measured ones on average, and anion vacancies' 0.6 eV; formation energies were 0.5 eV off for Schottky and Frenkel pairs, nearly all in halides, and a like calculation of neutral oxygen vacancies was 0.8 eV off."}, "notes": ["Charges from +1 to −3 were calculated, in a supercell of 48 atoms whose images lie 10.6 Å apart. There, at one mean-value k-point, away from Γ, VASP relaxed 28 defect structures with PBEsol, and then, with r²SCAN, the best at each charge that the defect held. A relaxation stops, often at its first step in the second functional, once it is predicted to gain under 4 meV more in the first or 8 meV in the second, and that gain is counted. One that runs out of steps may have up to 50 meV left. The size correction (after Kumagai and Oba) uses a static permittivity of 10.1 to 11.0 by axis.", "At a charge of −1 or above, the vacancy's holes can bond the anions around it in many ways. So further starting structures brought those anions together, or moved one towards the empty site. The most promising new structures, if any, were also relaxed in r²SCAN, and count where it finds them clearly lower. A still lower one isn't ruled out.", "The remaining notes are on the crystal's structure and ground state.", "r²SCAN puts Cu's and Ag's filled d levels too high, so such a compound's gap is typically 0.6 to 1.1 eV too narrow, and can close."], "caution": "Some of these results are doubtful; see the notes after them.", "structure": {"cell": {"a": 5.883, "c": 10.154}, "sites": [["Ag", "2a", 0, 0, 0], ["Ag", "2c", 0, 0.5, 0.25], ["Ga", "2b", 0, 0, 0.5], ["B", "2d", 0, 0.5, 0.75], ["Se", "8g", 0.1935, 0.2786, 0.6366]], "relaxed_in": "r²SCAN", "starting_structure": "a calculated one from the Alexandria database"}, "values": {"host_band_gap_eV": 1.93, "stable_charges": [1, 0, -2, -3], "further_charges_may_be_stable": true, "transition_levels": [{"charges": "+1/0", "above_valence_band_eV": 0.29, "below_conduction_band_eV": 1.64}, {"charges": "0/-2", "above_valence_band_eV": null, "below_conduction_band_eV": null}, {"charges": "-2/-3", "above_valence_band_eV": null, "below_conduction_band_eV": null}], "formation_energy_with_fermi_level_at_valence_band_top_eV": {"+1": 2.06, "0": 2.35, "-2": null, "-3": 4.4}, "formation_energy_with_fermi_level_in_mid_gap_eV": null, "growth_for_these_energies": {"favours_the_defect": "most", "chemical_potentials_from_elements_at_0_K_eV": {"B": -0.37}, "in_equilibrium_with": ["the phases into which the crystal would decompose, in its place", "solid BSe from our own calculations", "solid BSe₂ from the Materials Project"]}, "unpaired_electrons": {"+1": 0, "0": 3, "-2": 1, "-3": 0}}, "ground_state": {"method": "r²SCAN", "program": "our DFT code", "energy_above_hull_meV_per_atom": 29, "magnetic_order": "none"}, "notes_on_the_results": {"notes": ["Aligned by the mean electrostatic potential, HSE06's valence-band top lies 0.39 eV below r²SCAN's, and its conduction-band bottom 0.23 eV above r²SCAN's, whose gap is 1.31 eV with the supercell's settings. Unless it is said below, a deep level stays put while those edges move, so its depth changes by that edge's shift.", "At a charge of 0 the hole has a wide orbital made of the band's own states, so that hole's energy is counted from the valence-band top, and moves with it from r²SCAN to HSE06. It isn't clear whether one of its orbitals shifts with a band edge from r²SCAN to HSE06, which leaves its acceptor level (between 0.21 and 0.53 eV above the valence-band top), its formation energy and its level (−2/−3) unsettled.", "At a charge of −3, its 4 nearest Se (at first 2.08 Å away) move about 0.05 Å outwards. At a charge of −2, with one unpaired electron and 37% of the atoms' spin on two Se and one Ag, its 4 nearest Se (at first 2.08 Å away) move about 0.05 Å outwards. At a charge of 0, with three unpaired electrons and 34% of the atoms' spin on four Se, its 4 nearest Se (at first 2.08 Å away) move about 0.05 Å outwards. At a charge of +1, one Se atom nearby moves 1.3 Å towards the site, and then has 2 Se at 2.45 Å and 1 Ga at 2.66 Å.", "These energies put the crystal 29 meV per atom above its competing phases of other formulas, which is within the functional's error, so it is taken as level with them, which narrows the chemical potentials' range or fixes them.", "At a charge of −3 the defect can capture a hole from the valence-band top, which frees 1.34 eV. Its luminescence isn't settled, since its level (−2/−3) turns on whether one of its orbitals moves with a band edge, which is in doubt, so these numbers are only for information. The atoms then move, by 2.5 amu^½ Å in mass-weighted distance, and give 0.11 eV to phonons, so the emission peaks at 1.23 eV. Of that relaxation, 0.06 eV is the correction for the cell's size, mostly for the ions' polarisation beyond it. The motion and its forces are only those within the cell. They relax too little within the cell for the phonons' energy to be told from noise, but by a classical estimate the band is 0.18 eV wide at half its height at 300 K. As it came, that energy is 26 meV, for a Huang–Rhys factor of 4.4, which is only for information. The two states' parabolas cross 3.3 eV up, which is the classical barrier to capture without light. Any error in HSE06's gap passes into these energies.", "These further numbers aren't settled. At a charge of −2 the search for a trapped hole found one that is bound by 1.27 eV, but only 21% of it lies on its leading atom. The distortion that traps the hole costs 0.11 eV, so that its light would peak at 0.55 eV.", "These numbers aren't settled, and are only for information. With the Fermi level at the valence-band top, the formation energy came out at 2.88 eV at a charge of −1 and 3.06 eV at −2. Counted from the valence-band top, the runs put the level (0/−2) at 0.35 eV and the level (−2/−3) at 1.34 eV. In mid-gap the formation energy came out at 1.12 eV.", "With the Fermi level less than 0.47 eV below the conduction-band bottom its energy is below zero, so it would form until it had pushed the Fermi level back.", "The size correction reaches 1.8 eV, so the energy at a charge of −3 is less sure. Each charge's spin was chosen at a k-point that splits degenerate levels, and in PBEsol unless another came close there, so a higher one may be the true one. Only the nearest neighbours are listed, so longer bonds may be left out."]}, "run_times": {"this_property": ["Our DFT code, r²SCAN single point (8 atoms, 4×4×4 k-mesh): 5 s on 4 vCPUs (AMD EPYC 9R45).", "Our DFT code, HSE06 single point with band energies (8 atoms, 5×5×5 k-mesh, bands at 1 k-point): 82 s on 16 vCPUs (AMD EPYC).", "Our DFT code, r²SCAN single point with band energies (8 atoms, 5×5×5 k-mesh, bands at 4 k-points): 12 s on 4 vCPUs (AMD EPYC).", "Our DFT code, r²SCAN DFPT Γ-point phonons, permittivity and Born charges with their ground state (8 atoms, 128 k-points, 432-point k-mesh for the density and further k-points of its own for the field's response): 77 s on 16 vCPUs (AMD EPYC).", "pydefect, finite-size charge corrections, 39 runs: 2 to 3 s each on 4 vCPUs, summing to 79 s.", "Its runs, timed or not, include those on the perfect crystal, and any on an element, but not those behind its hull of competing phases."]}}